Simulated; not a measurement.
{"reaction": "SiF3Cl → SiF2Cl + F", "what": "Loss of F from chlorotrifluorosilane as a radical, in the gas", "about": "Each species is calculated as one uncharged molecule in vacuum, in its lowest form found, whatever its form in a real solid, liquid or vapour. Molecules are chosen to fill series, and some have never been made.", "series": ["Loss of F from MF3Cl as a radical, in the gas", "Loss of X from SiClX3 as a radical, in the gas", "Loss of F from SiF3Z as a radical, in the gas", "Loss of F from SiFₙCl₄₋ₙ as a radical, in the gas"], "method": {"program": "The DFT code, in Gaussian basis sets, with all electrons and scalar relativity (X2C).", "structures": "Shapes, conformers and spins were searched with the learned potential OrbMol-v2. The lowest few of each spin were then relaxed in PBE0-D3(BJ), which also gave the harmonic vibrations. That used x2c-TZVPPall on C and H, and the energies' basis on other atoms.", "energies": "Single points on those structures, each with a search for lower electronic states, in x2c-TZVPPall (quadruple zeta from K on) with added diffuse functions, and with no counterpoise correction. Open shells are unrestricted, and so is a singlet where that lowers it. Each species has the spin that is lowest in ωB97M-V, which is the main method. ωB97M(2) is a double hybrid.", "CCSD(T)": "On restricted Hartree–Fock orbitals, in x2c-TZVPPall, plus MP2's change on going to x2c-QZVPPall with added diffuse functions. Hf to Hg instead have cc-pwCVTZ-PP and cc-pwCVQZ-PP, with core potentials. The valence is correlated, with any shells just under it, and the rest is frozen. It isn't extrapolated to a complete basis.", "thermal_terms": "An ideal gas at 1 bar, of rigid rotors with PBE0-D3(BJ)'s unscaled harmonic vibrations. The entropy of modes under about 100 cm⁻¹ is damped by Grimme's formula. Only one conformer counts, so entropies and free energies of floppy molecules are rough. All the methods share these terms, and the spin–orbit shift.", "charges_and_bond_orders": "Intrinsic charges and spin populations come from the DFT code's own form of intrinsic atomic orbitals, and bond orders are Wiberg–Mayer indices in similar orbitals.", "spin_orbit_coupling": "Only degenerate radicals' first-order lowering is counted, from their PBE0 orbitals, or for a free atom from the DFT code's built-in PBE atom."}, "check_against_measurements": "On 36 measured main-group bond enthalpies (nearly all to H, halogens or alkyls, and none of them to Ga or In), ωB97M-V is off by a mean of 10 kJ/mol (3.1%), and passes the marks that were set beforehand. Its changes between like molecules are 18% off, and 40 of the 40 clear ones have the right sign. The other methods' mean errors are PBE0-D3(BJ) 4.7% on 39, r²SCAN-D4 5.4% on 39, ωB97M(2) 3.3%, CCSD(T) 3.3% on 38. Cases that the two ωB97M functionals were probably fitted to don't count for those.", "check_of_the_search": "Of 139 random reactions that were searched again, with 2.5 times the effort and other random starts, 0 of 263 species and 2 of 32 saddles came out over 4 kJ/mol lower. The largest fall in a barrier was 41 kJ/mol (13%). The reaction enthalpies moved by a mean of 0.1 kJ/mol (0.04%). That leaves out 1 whose repeat hadn't ended.", "products_less_reactants": {"enthalpy_at_298_K_kJ_per_mol": {"ωB97M-V": 670.4, "PBE0-D3(BJ)": 642.5, "r²SCAN-D4": 652.5, "ωB97M(2)": 666.5, "CCSD(T)": 675.1}, "agreement": "The 5 values agree on its sign. They span 33 kJ/mol, or 5% of ωB97M-V's.", "its_parts_kJ_per_mol": {"ωB97M-V electronic energy": 678.1, "spin–orbit shift": -1.7, "PBE0-D3(BJ) zero-point energy": -10.4, "heating to 298 K": 4.4}, "PBE0-D3(BJ)_entropy_at_298_K_J_per_mol_K": 156, "ωB97M-V_Gibbs_energy_at_1_bar_kJ_per_mol": {"298 K": 624, "500 K": 592, "700 K": 560}, "D3(BJ)_dispersion's_part_of_PBE0's_value_kJ_per_mol": 1.5}, "the_broken_bond_in_PBE0-D3(BJ)": {"ligand": "F", "distances_Å": {"Si–F": 1.566}, "bond_order": 0.69, "relaxed_force_constant_N_per_m": 611, "ligand's_intrinsic_charge_e": -0.54, "ligand's_Bader_charge_e": -0.84, "electronic_energy_to_part_the_unrelaxed_fragments_kJ_per_mol": 653, "their_relaxation_afterwards_kJ_per_mol": {"the rest": -3, "the ligand": 0}}, "ceilings_on_the_rate": {"method": "A rough ceiling, as no path was searched: the equilibrium constant, times the rate at which the two products would rejoin if every collision of hard spheres 5 Å across did so, and at most kT/h. A barrier to rejoining, a change of spin or the need to line up makes the real rate lower, perhaps by powers of ten. It's the forward rate alone, in the high-pressure limit, so a small molecule at a reactor's pressure can be far slower, and a surface far faster. The rates aren't checked against measurements, and an error of 10 kJ/mol changes one 8-fold at 300 °C. The methods share their entropies, whose error can be tenfold too, and isn't in the spread.", "200 °C": {"log10_of_the_rate_per_s": {"ωB97M-V": -55.9, "PBE0-D3(BJ)": -52.8, "r²SCAN-D4": -53.9, "ωB97M(2)": -55.4, "CCSD(T)": -56.4}, "spread_across_methods_in_powers_of_ten": 3.6, "in_ωB97M-V": {"set_by": "the products' parting", "ΔH_kJ_per_mol": 671, "log10_of_the_prefactor_of_exp(−ΔH/RT)_per_s": 18.3}}, "300 °C": {"log10_of_the_rate_per_s": {"ωB97M-V": -43.0, "PBE0-D3(BJ)": -40.4, "r²SCAN-D4": -41.3, "ωB97M(2)": -42.6, "CCSD(T)": -43.4}, "spread_across_methods_in_powers_of_ten": 3.0, "in_ωB97M-V": {"set_by": "the products' parting", "ΔH_kJ_per_mol": 672, "log10_of_the_prefactor_of_exp(−ΔH/RT)_per_s": 18.2}}, "400 °C": {"log10_of_the_rate_per_s": {"ωB97M-V": -33.9, "PBE0-D3(BJ)": -31.7, "r²SCAN-D4": -32.5, "ωB97M(2)": -33.6, "CCSD(T)": -34.3}, "spread_across_methods_in_powers_of_ten": 2.5, "in_ωB97M-V": {"set_by": "the products' parting", "ΔH_kJ_per_mol": 672, "log10_of_the_prefactor_of_exp(−ΔH/RT)_per_s": 18.2}}}, "species": [{"species": "SiF3Cl", "name": "chlorotrifluorosilane", "formula": "ClF3Si", "spin": "singlet", "starts_relaxed": {"by the learned potential": 16, "by DFT, until clearly higher": 3}, "in_PBE0-D3(BJ)": {"bonds_to_the_centre": [{"ligand": "F", "count": 3, "distances_Å": {"Si–F": 1.566}, "bond_order": 0.69, "relaxed_force_constant_N_per_m": 611, "ligand's_intrinsic_charge_e": -0.54}, {"ligand": "Cl", "count": 1, "distances_Å": {"Si–Cl": 2.0}, "bond_order": 0.97, "relaxed_force_constant_N_per_m": 347, "ligand's_intrinsic_charge_e": -0.29}], "angles_degrees": {"Cl–Si–F": [110], "F–Si–F": [109]}, "centre's_charge_e": {"intrinsic": 1.92, "Bader": 3.26}, "dipole_moment_D": 0.66, "highest_filled_level_eV": -10.47, "orbital_gap_eV": 9.95, "zero_point_energy_kJ_per_mol": 29.5, "entropy_at_298_K_J_per_mol_K": 308, "strongest_harmonic_infrared_bands_[cm⁻¹,km/mol]": [[340, 78], [590, 100], [876, 215], [1005, 365]], "atoms_Å": "Si 0.000 0.000 0.000; F -0.237 -1.109 -1.079; F -1.382 0.632 0.375; F 0.604 -0.671 1.280; Cl 1.240 1.402 -0.703"}}, {"species": "SiF2Cl", "name": "chlorodifluorosilicon", "formula": "ClF2Si", "spin": "doublet", "⟨S²⟩_in_ωB97M-V": 0.751, "starts_relaxed": {"by the learned potential": 16, "by DFT, until clearly higher": 3}, "in_PBE0-D3(BJ)": {"bonds_to_the_centre": [{"ligand": "F", "count": 2, "distances_Å": {"Si–F": 1.584}, "bond_order": 0.71, "relaxed_force_constant_N_per_m": 543, "ligand's_intrinsic_charge_e": -0.54}, {"ligand": "Cl", "count": 1, "distances_Å": {"Si–Cl": 2.035}, "bond_order": 1.0, "relaxed_force_constant_N_per_m": 286, "ligand's_intrinsic_charge_e": -0.29}], "angles_degrees": {"Cl–Si–F": [109], "F–Si–F": [107]}, "centre's_charge_e": {"intrinsic": 1.37, "Bader": 2.44}, "centre's_intrinsic_spin_population": 0.78, "dipole_moment_D": 0.99, "highest_filled_level_eV": -7.58, "orbital_gap_eV": 4.14, "zero_point_energy_kJ_per_mol": 19.0, "entropy_at_298_K_J_per_mol_K": 305, "strongest_harmonic_infrared_bands_[cm⁻¹,km/mol]": [[260, 9], [347, 28], [558, 113], [869, 158], [940, 155]], "atoms_Å": "Si 0.000 0.000 0.000; F -1.111 -0.249 -1.101; F -0.686 0.811 1.176; Cl 1.488 1.132 -0.805"}}, {"species": "F", "name": "fluorine atom", "formula": "F", "smiles": "[F]", "spin": "doublet", "⟨S²⟩_in_ωB97M-V": 0.752}], "run_times": ["search over shapes, conformers and spins, with the learned potential OrbMol-v2, 2 runs (4 to 5 atoms): 14 to 26 s each on 4 vCPUs (AMD EPYC).", "PBE0-D3(BJ) relaxations and vibrations, in the DFT code, 3 runs (1 to 5 atoms): 4 to 125 s each on 4 vCPUs (AMD EPYC).", "single points in four functionals, with PBE0's charges and bond orders, in the DFT code, 3 runs (1 to 5 atoms): 3 to 49 s each on 4 vCPUs (AMD EPYC).", "CCSD(T) in a triple-zeta basis, and MP2 in a quadruple-zeta one, in the DFT code (5 atoms): 20 s on 8 vCPUs (AMD EPYC).", "CCSD(T) in a triple-zeta basis, and MP2 in a quadruple-zeta one, in the DFT code, 2 runs (1 to 4 atoms): 4 to 42 s each on 4 vCPUs (AMD EPYC).", "PBE0-D3(BJ) single points of the two unrelaxed fragments, in the DFT code (4 atoms): 9 s on 4 vCPUs (AMD EPYC)."]}